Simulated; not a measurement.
{"material": "amorphous SiO₂/largely crystalline HfO₂ with an oxide layer of Dy, at 3.6×10¹⁴ cations/cm²", "family": "thinner and thicker dipole layers between amorphous silica and largely crystalline hafnia", "design": {"dopant": "Dy", "codopant": null, "share": 50, "cations": 4}, "added_cations_1e14_per_cm2": {"Dy": 3.63}, "method": "Learned potentials made this structure. NEP89 quenched the two films, and PET-MAD relaxed them, and then, with every mass set to 25 u, melted the middle of the stack at 5000 K, held it at 3200 K for 4.5 ps, cooled it to 1400 K in 9 ps and then to 100 K, and relaxed it. r²SCAN in our DFT code at 500 eV (PAW, Γ point, dipole correction) then relaxed it for up to 12 steps, towards 0.12 eV/Å. Atoms tagged 0 stayed where the potentials put them, and those tagged 2 moved as one body. The undoped stacks' and crystalline oxides' values were calculated beforehand in our DFT code, with the same PAW files. A threshold shift is the vacuum step of a blank, which is the same stack with a layer of HfO₂, less this stack's. The learned potential is poor for open 4f shells, so it melted Y in place of Dy, and only the DFT relaxation tells the two apart. There Dy is trivalent, with its 4f electrons held in the core, so their levels are left out of the gap. The blank's layer has as many cations as this one. What HSE06 adds to the blank is taken from a blank with eight. No cell was tested for whether bonds still join the silica to the hafnia.", "check_against_measurements": "At this dose the method failed its check. With La, Al and Y, mean shifts from the blank were 0.165 V off, where predicting no shift gives 0.166, though the three came out in the measured order. From the stack with no layer, which wasn't the check's zero, they were 0.05 V off. The measured values were interpolated or scaled from other doses, and the other elements and quantities are unchecked at this one. Measured with Dy alone, in other stacks: about −0.25 V from a 1 nm cap, of which an unknown share reached the interface (Van Elshocht et al., Journal of Vacuum Science and Technology B 27, 209, 2009).", "limits": "There is no silicon channel, gate metal or fixed charge, and the layer was put at the interface by hand. The potentials have no explicit long-range electrostatics. PET-MAD's energies favour large dipoles more than r²SCAN's do, so it probably exaggerates differences between layers. The slab's free faces can set its gap. The melt's height is fixed by an assumed volume for each oxide, which the added thickness mostly repeats.", "note": "This is one small glass. Its step scatters from glass to glass by 0.6 to 1.2 V, depending on the layer, so only the mean of many is a prediction. A state's shares are as our DFT code divides it among the atoms, and another division would give other shares.", "caution": "Some of these results are doubtful; see the notes after them.", "zero_of_the_shifts": "The blank only adds HfO₂ to HfO₂, which should shift nothing, yet its vacuum step lies 0.21 ± 0.05 V from that of the stack with no layer, for an unknown cause. So the zero of these shifts is unsure by about that much, and those from the blank were mostly more negative than the measured ones. This layer's mean shift is negative from the blank and positive from the stack with no layer, so the calculation doesn't show which way it moves a threshold.", "threshold_shift_of_all_cells_V": {"mean": -0.096, "standard_error": 0.072, "cells": 127, "mean_from_the_stack_with_no_layer": 0.116}, "r2SCAN": {"vacuum_step_hafnia_less_silica_eV": -1.603, "slab_gap_eV": 3.753, "highest_filled_state_shares": {"O": 0.93, "Si": 0.0, "Hf": 0.05, "Dy": 0.01}, "lowest_empty_state_shares": {"O": 0.41, "Si": 0.0, "Hf": 0.59, "Dy": 0.0}, "threshold_shift_V": -0.189, "largest_force_left_eV_per_angstrom": 0.053, "dopants": {"Dy": {"effective_coordination_number": 5.27, "oxygen_bond_angstrom": 2.261, "share_of_its_oxygens_on_Si": 0.47, "share_of_its_oxygens_on_Hf": 0.67}}, "Si_O_Si_bridges": 43, "oxygens_on_one_Si": 10, "O_O_bonds": 0}, "structure_from_the_learned_potentials": {"cell_angstrom": [10.5, 10.5, 28.0], "elements": "O Si O O O O O O O O O O O Si Si Si O O Si Si O O O O Si Si O Si Si O Si O Si O O O O Si O Si Si O O O Si O O O O O Si O O O O O O O Si O Si O Si O O Si Si Si Si O O O O Hf O O O Hf O O O Hf O O Hf O O Hf Hf O O Hf O O O O Hf O O O O Hf Hf O Hf O Hf Hf O Hf O O O Hf O O Hf O O Hf O O O Hf Hf O Hf O O O O Hf Hf O O Hf O O O O O Hf O O O O Dy O O Dy Dy O Dy O", "tags": "1001100011101111001100100000111001101100011111010110100111100001110011001211212221112211222111111221212222212112122211212211211122122112211122211111111111", "positions_angstrom": [[8.875, 10.185, 11.736], [8.002, 7.991, 6.231], [7.133, 3.147, 7.602], [7.817, 6.742, 9.756], [0.667, 5.278, 10.266], [8.863, 3.274, 5.694], [6.727, 7.056, 5.844], [1.797, 2.548, 8.681], [10.398, 6.356, 15.106], [4.313, 4.289, 13.207], [2.491, 6.934, 10.99], [3.029, 1.208, 6.767], [0.962, 9.198, 11.384], [7.225, 9.915, 11.761], [7.66, 1.971, 13.268], [1.584, 7.864, 12.004], [7.755, 9.486, 5.569], [6.931, 1.698, 5.345], [3.442, 3.403, 12.178], [3.694, 0.406, 12.315], [6.109, 5.636, 7.977], [7.339, 0.576, 7.705], [8.682, 4.375, 10.666], [2.779, 5.827, 8.583], [5.842, 5.8, 6.39], [6.678, 1.872, 8.472], [9.803, 2.257, 8.15], [6.895, 0.259, 6.147], [4.938, 9.253, 9.818], [0.299, 7.082, 12.592], [0.457, 5.873, 13.672], [10.271, 7.116, 8.362], [10.006, 3.238, 6.831], [0.226, 2.832, 10.797], [4.029, 1.924, 11.758], [5.298, 10.439, 6.149], [6.14, 4.984, 10.508], [7.195, 3.761, 10.907], [10.113, 4.796, 7.277], [2.876, 5.554, 6.983], [8.895, 7.682, 9.02], [6.991, 2.398, 9.988], [7.133, 3.319, 12.473], [6.432, 9.845, 10.279], [10.143, 9.879, 10.779], [9.275, 1.875, 13.183], [8.03, 8.326, 7.816], [3.053, 4.328, 10.866], [1.516, 6.285, 6.398], [4.439, 10.441, 13.706], [10.204, 4.334, 11.179], [4.183, 9.732, 8.315], [6.821, 0.792, 12.527], [0.881, 2.665, 6.182], [4.234, 6.1, 6.259], [9.415, 8.832, 9.885], [2.14, 0.429, 12.917], [3.972, 9.831, 11.045], [2.27, 5.556, 10.123], [3.01, 3.944, 6.789], [10.464, 6.344, 6.938], [6.355, 4.455, 5.575], [4.367, 0.51, 7.352], [10.31, 4.626, 12.784], [0.25, 0.543, 9.848], [6.276, 6.285, 9.479], [2.219, 2.569, 7.101], [7.271, 3.165, 5.989], [0.387, 2.062, 9.37], [5.244, 7.587, 9.722], [9.401, 7.14, 5.932], [5.075, 1.674, 8.255], [6.381, 10.38, 17.005], [9.181, 10.169, 22.227], [7.576, 8.555, 18.955], [0.481, 8.133, 19.015], [5.681, 8.706, 20.834], [8.949, 4.138, 18.606], [2.181, 0.929, 20.647], [2.182, 3.454, 20.835], [7.431, 0.963, 22.603], [7.66, 7.092, 17.311], [4.316, 8.158, 15.293], [2.032, 5.606, 13.948], [7.43, 7.587, 21.123], [3.929, 6.214, 22.595], [4.107, 5.236, 18.345], [0.665, 1.769, 13.714], [2.181, 10.171, 22.228], [3.932, 9.021, 22.655], [9.179, 0.923, 20.644], [5.53, 9.352, 18.566], [5.656, 7.64, 17.562], [9.03, 3.092, 16.948], [7.153, 5.256, 18.247], [7.415, 2.709, 19.025], [7.306, 1.735, 16.818], [3.931, 0.963, 22.598], [2.181, 8.704, 20.836], [2.218, 2.808, 17.122], [5.682, 6.18, 20.642], [2.369, 4.045, 18.639], [3.931, 2.338, 21.128], [9.181, 3.449, 20.839], [5.681, 4.923, 22.224], [7.428, 3.773, 22.653], [3.929, 7.59, 21.125], [0.313, 1.889, 16.939], [7.43, 9.021, 22.65], [3.795, 6.887, 17.084], [9.348, 8.406, 17.014], [0.432, 3.77, 22.653], [0.605, 3.059, 15.213], [5.682, 10.172, 22.227], [9.182, 8.7, 20.835], [0.428, 6.211, 22.603], [9.447, 9.599, 18.591], [1.859, 5.656, 17.359], [9.184, 6.173, 20.643], [2.248, 9.439, 18.72], [2.175, 6.178, 20.645], [3.932, 3.773, 22.653], [7.288, 1.745, 14.843], [0.394, 7.001, 16.931], [0.43, 7.584, 21.129], [3.92, 2.828, 19.147], [5.615, 3.922, 18.604], [2.129, 8.342, 16.878], [0.432, 9.02, 22.655], [7.43, 6.214, 22.595], [0.367, 3.205, 18.923], [2.18, 4.922, 22.227], [7.43, 2.336, 21.129], [5.727, 2.938, 16.957], [9.484, 5.895, 17.77], [0.431, 2.335, 21.127], [5.681, 3.455, 20.833], [7.226, 7.448, 15.492], [4.111, 5.561, 15.645], [0.772, 0.216, 18.278], [5.684, 0.929, 20.646], [9.181, 4.921, 22.227], [0.429, 0.961, 22.599], [0.911, 0.561, 15.369], [3.876, 10.398, 18.218], [6.77, 8.722, 12.73], [2.746, 3.905, 15.18], [2.599, 8.163, 13.222], [3.78, 7.98, 19.059], [6.227, 9.246, 14.799], [2.668, 9.636, 14.823], [8.996, 0.667, 17.448], [4.079, 6.477, 13.702], [2.156, 3.027, 13.126]]}, "structure_after_r2SCAN": {"cell_angstrom": [10.5, 10.5, 28.0], "elements": "O Si O O O O O O O O O O O Si Si Si O O Si Si O O O O Si Si O Si Si O Si O Si O O O O Si O Si Si O O O Si O O O O O Si O O O O O O O Si O Si O Si O O Si Si Si Si O O O O Hf O O O Hf O O O Hf O O Hf O O Hf Hf O O Hf O O O O Hf O O O O Hf Hf O Hf O Hf Hf O Hf O O O Hf O O Hf O O Hf O O O Hf Hf O Hf O O O O Hf Hf O O Hf O O O O O Hf O O O O Dy O O Dy Dy O Dy O", "tags": "1001100011101111001100100000111001101100011111010110100111100001110011001211212221112211222111111221212222212112122211212211211122122112211122211111111111", "positions_angstrom": [[8.913, 10.23, 11.682], [8.002, 7.991, 6.231], [7.133, 3.147, 7.602], [7.816, 6.754, 9.758], [0.69, 5.27, 10.204], [8.863, 3.274, 5.694], [6.727, 7.056, 5.844], [1.797, 2.548, 8.681], [10.365, 6.465, 14.9], [4.365, 4.394, 13.046], [2.54, 6.926, 10.979], [3.029, 1.208, 6.767], [1.018, 9.215, 11.218], [7.258, 9.962, 11.62], [7.654, 2.023, 13.104], [1.573, 7.894, 11.901], [7.755, 9.486, 5.569], [6.931, 1.698, 5.345], [3.537, 3.467, 12.022], [3.719, 0.509, 12.152], [6.109, 5.636, 7.977], [7.339, 0.576, 7.705], [8.688, 4.373, 10.519], [2.779, 5.827, 8.583], [5.842, 5.8, 6.39], [6.678, 1.872, 8.472], [9.803, 2.257, 8.15], [6.895, 0.259, 6.147], [4.977, 9.268, 9.761], [0.253, 7.115, 12.394], [0.432, 5.927, 13.5], [10.271, 7.116, 8.362], [10.006, 3.238, 6.831], [0.23, 2.826, 10.783], [4.12, 1.999, 11.584], [5.298, 10.439, 6.149], [6.131, 5.009, 10.472], [7.197, 3.8, 10.826], [10.113, 4.796, 7.277], [2.876, 5.554, 6.983], [8.895, 7.682, 9.02], [6.994, 2.406, 9.971], [7.131, 3.402, 12.393], [6.476, 9.882, 10.138], [10.163, 9.897, 10.713], [9.258, 1.946, 13.033], [8.03, 8.326, 7.816], [3.124, 4.337, 10.71], [1.516, 6.285, 6.398], [4.439, 10.606, 13.567], [10.188, 4.346, 11.081], [4.183, 9.732, 8.315], [6.829, 0.854, 12.336], [0.881, 2.665, 6.182], [4.234, 6.1, 6.259], [9.385, 8.85, 9.868], [2.15, 0.535, 12.687], [4.027, 9.862, 10.978], [2.284, 5.565, 10.092], [3.01, 3.944, 6.789], [10.464, 6.344, 6.938], [6.355, 4.455, 5.575], [4.367, 0.51, 7.352], [10.266, 4.655, 12.673], [0.263, 0.542, 9.771], [6.279, 6.306, 9.46], [2.219, 2.569, 7.101], [7.271, 3.165, 5.989], [0.392, 2.064, 9.348], [5.254, 7.604, 9.703], [9.401, 7.14, 5.932], [5.075, 1.674, 8.255], [6.406, 10.567, 16.781], [9.158, 10.446, 21.902], [7.56, 8.756, 18.663], [0.463, 8.358, 18.7], [5.657, 8.982, 20.508], [8.925, 4.348, 18.273], [2.158, 1.205, 20.322], [2.158, 3.73, 20.51], [7.408, 1.239, 22.278], [7.643, 7.285, 17.015], [4.332, 8.32, 15.066], [2.018, 5.685, 13.72], [7.407, 7.864, 20.798], [3.906, 6.49, 22.269], [4.096, 5.454, 18.064], [0.678, 1.911, 13.468], [2.158, 10.447, 21.903], [3.909, 9.298, 22.329], [9.156, 1.2, 20.319], [5.502, 9.536, 18.276], [5.647, 7.825, 17.299], [8.996, 3.31, 16.624], [7.136, 5.441, 17.908], [7.38, 2.912, 18.698], [7.276, 1.925, 16.589], [3.908, 1.24, 22.273], [2.158, 8.98, 20.511], [2.208, 3.016, 16.852], [5.658, 6.456, 20.317], [2.349, 4.271, 18.337], [3.908, 2.615, 20.802], [9.158, 3.725, 20.513], [5.658, 5.199, 21.898], [7.405, 4.05, 22.328], [3.906, 7.866, 20.8], [0.296, 2.111, 16.65], [7.407, 9.298, 22.325], [3.779, 7.095, 16.794], [9.33, 8.618, 16.699], [0.409, 4.047, 22.328], [0.615, 3.23, 14.935], [5.659, 10.448, 21.902], [9.159, 8.977, 20.51], [0.405, 6.488, 22.278], [9.42, 9.809, 18.266], [1.85, 5.891, 17.105], [9.161, 6.449, 20.317], [2.223, 9.669, 18.392], [2.152, 6.454, 20.319], [3.908, 4.049, 22.328], [7.235, 1.75, 14.641], [0.379, 7.208, 16.667], [0.407, 7.86, 20.803], [3.904, 3.044, 18.826], [5.587, 4.129, 18.266], [2.093, 8.545, 16.576], [0.408, 9.296, 22.33], [7.407, 6.491, 22.27], [0.338, 3.414, 18.614], [2.157, 5.198, 21.901], [7.406, 2.612, 20.804], [5.69, 3.143, 16.621], [9.48, 6.112, 17.521], [0.408, 2.612, 20.802], [5.658, 3.732, 20.508], [7.206, 7.624, 15.221], [4.093, 5.739, 15.393], [0.748, 0.432, 17.986], [5.66, 1.206, 20.321], [9.158, 5.197, 21.902], [0.406, 1.237, 22.274], [0.912, 0.74, 15.123], [3.851, 10.566, 17.791], [6.741, 8.789, 12.57], [2.821, 4.016, 14.926], [2.527, 8.256, 13.142], [3.751, 8.214, 18.754], [6.214, 9.453, 14.59], [2.66, 9.807, 14.644], [8.997, 0.89, 17.155], [4.082, 6.625, 13.469], [2.236, 3.106, 12.938]]}, "notes_on_the_results": {"known_limit": "Where our DFT code holds a lanthanide's 4f shell in the core, it uses pslibrary's PAW files with an added f projector. That projector was set by agreement with VASP, so a repeat in VASP isn't wholly independent. "}, "run_times": ["melt and quench of 2 cells with the learned potential PET-MAD, 64 runs (154 atoms): 2,453 to 8,651 s each on 4 vCPUs (AMD EPYC, Intel Xeon).", "r²SCAN relaxation in our DFT code, 128 runs (154 atoms): 119 to 1,497 s each on 16 vCPUs (AMD EPYC, Intel Xeon).", "HSE06 single point in our DFT code, 4 runs (154 atoms): 420 to 805 s each on 16 vCPUs (AMD EPYC, Intel Xeon)."]}